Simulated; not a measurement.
{"formula": "LuOBr", "space_group": "R-3m", "property": "Bader charges", "method": {"name": "r²SCAN+rVV10, with Bader's analysis of the density", "program": "our DFT code", "known_error": "In our tests on over 100 crystals, our DFT code's and VASP's mean charges of an element differed by 0.01 e in the median, and by about 0.3 e at most, in perchlorates, where our DFT code's match a calculation with all the electrons."}, "notes": ["A Bader charge is not an oxidation state: in a salt it's usually smaller, and in an alloy it also counts how the atoms share the space.", "Our own script averages the atoms' charges, and gives any maximum of the density on a bond between two like atoms of a non-metal or metalloid to those atoms.", "The remaining notes are on the crystal's structure and ground state.", "The gap in r²SCAN+rVV10 is typically 20 to 30% too narrow, by our tests."], "values": {"mean_charges_e": {"Lu": 2.13, "O": -1.43, "Br": -0.7}, "mean_basin_volumes_Å3": {"Lu": 12.4, "O": 13.6, "Br": 32.9}}, "structure": {"cell": {"a": 3.726, "c": 29.403}, "sites": [["Lu", "6c", 0, 0, 0.2139], ["O", "6c", 0, 0, 0.1382], ["Br", "6c", 0, 0, 0.3883]], "relaxed_in": "r²SCAN+rVV10", "starting_structure": "a calculated one from the Alexandria database"}, "ground_state": {"method": "r²SCAN+rVV10", "program": "our DFT code", "energy_above_hull_meV_per_atom": 0, "magnetic_order": "none"}, "run_times": {"this_property": ["Our DFT code, r²SCAN+rVV10 single point with Bader charges (6 atoms, 432 k-points): 5 s on 4 vCPUs (AMD EPYC)."]}}